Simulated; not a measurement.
{"material": "amorphous SiO₂/largely crystalline HfO₂ with an oxide layer of 75% Sr and 25% La", "family": "dipole layers between amorphous silica and largely crystalline hafnia", "design": {"dopant": "La", "codopant": "Sr", "share": 75}, "added_cations_1e14_per_cm2": {"La": 1.81, "Sr": 5.44}, "method": "Learned potentials made this structure. NEP89 quenched the two films, and PET-MAD relaxed them, and then, with every mass set to 25 u, melted the middle of the stack at 5000 K, held it at 3200 K for 4.5 ps, cooled it to 1400 K in 9 ps and then to 100 K, and relaxed it. r²SCAN at 500 eV (PAW, Γ point, dipole correction) then relaxed it for up to 12 steps, towards 0.12 eV/Å. Atoms tagged 0 stayed where the potentials put them, and those tagged 2 moved as one body. The undoped stacks' and crystalline oxides' values were calculated beforehand in the DFT code, with the same PAW files. A threshold shift is the vacuum step of a blank, which is the same stack with a layer of HfO₂, less this stack's.", "check_against_measurements": "This method missed its check: for six elements, differences between mean shifts were 0.32 V off, where 0.25 was allowed and predicting no change gives 0.44. That supports a large change's direction, and not its size. The other quantities are unchecked. Measured with Sr alone, in other stacks: the most negative of five caps of unknown dose (Kirsch et al., Applied Physics Letters, 2008), whose shifts were 0.25 to 0.6 V in size (Sivasubramani et al., VLSI Symposium 2007).", "limits": "There is no silicon channel, gate metal or fixed charge, and the layer was put at the interface by hand. The potentials have no explicit long-range electrostatics. PET-MAD's energies favour large dipoles more than r²SCAN's do, so it probably exaggerates differences between layers. The slab's free faces can set its gap. The melt's height is fixed by an assumed volume for each oxide, which the added thickness mostly repeats.", "note": "This is one small glass. Its step scatters from glass to glass by 0.6 to 1.2 V, depending on the layer, so only the mean of many is a prediction. A state's shares are as the DFT code divides it among the atoms, and another division would give other shares.", "zero_of_the_shifts": "The blank only adds HfO₂ to HfO₂, which should shift nothing, yet its vacuum step lies 0.26 ± 0.05 V from that of the stack with no layer, for an unknown cause. So the zero of these shifts is unsure by about that much, and those from the blank were mostly more negative than the measured ones.", "threshold_shift_of_all_cells_V": {"mean": -1.017, "standard_error": 0.077, "cells": 128, "mean_from_the_stack_with_no_layer": -0.752}, "r2SCAN": {"vacuum_step_hafnia_less_silica_eV": -1.182, "slab_gap_eV": 3.917, "highest_filled_state_shares": {"O": 0.91, "Si": 0.0, "Hf": 0.02, "La": 0.06, "Sr": 0.01}, "lowest_empty_state_shares": {"O": 0.41, "Si": 0.01, "Hf": 0.5, "La": 0.01, "Sr": 0.08}, "threshold_shift_V": 0.184, "largest_force_left_eV_per_angstrom": 0.237, "dopants": {"La": {"effective_coordination_number": 4.77, "oxygen_bond_angstrom": 2.407, "share_of_its_oxygens_on_Si": 0.2, "share_of_its_oxygens_on_Hf": 0.7}, "Sr": {"effective_coordination_number": 4.58, "oxygen_bond_angstrom": 2.495, "share_of_its_oxygens_on_Si": 0.57, "share_of_its_oxygens_on_Hf": 0.57}}, "Si_O_Si_bridges": 43, "oxygens_on_one_Si": 10, "O_O_bonds": 0}, "structure_from_the_learned_potentials": {"cell_angstrom": [10.5, 10.5, 29.0], "elements": "O O Si Si Si Si O Si O O O Si O O O O O O O O Si Si Si Si O O O O O O O Si O O O O O O Si O Si O O O Si Si Si Si O O Si Si Si O O O Si O O O O O O Si Si Si O O O O O O Hf O O O Hf O Hf O O Hf Hf O Hf O O O O Hf O Hf Hf O O O O O O O O O O O O O O O O Hf O O Hf Hf O Hf O O O O Hf Hf Hf O Hf Hf Hf Hf O O O O O O Hf O O O O Hf Hf O O Hf O La O Sr La O Sr O O Sr O O Sr O Sr Sr O", "tags": "01000011111001110101001001000010001001101101101111101111101100010011000011211122222122212221112211222121211111121222211212121221121122211211212111111111111111111", "positions_angstrom": [[1.488, 1.186, 6.858], [0.602, 1.711, 9.109], [5.208, 3.607, 6.202], [2.001, 6.512, 8.423], [0.108, 1.765, 7.552], [2.524, 10.424, 6.632], [0.517, 2.949, 13.627], [8.44, 1.422, 11.714], [2.329, 3.626, 9.993], [3.425, 1.341, 9.809], [8.893, 2.882, 11.039], [10.142, 4.735, 7.852], [2.964, 9.984, 8.151], [10.189, 9.01, 9.666], [4.897, 9.701, 10.092], [7.183, 1.712, 12.624], [0.076, 7.246, 5.058], [10.264, 6.88, 11.243], [6.92, 10.474, 6.07], [5.974, 9.564, 12.496], [5.449, 0.636, 6.404], [6.545, 5.991, 6.344], [4.246, 5.916, 11.516], [3.738, 6.014, 6.067], [5.057, 3.62, 7.818], [6.736, 3.818, 9.768], [7.717, 6.801, 5.588], [5.443, 2.107, 5.725], [2.614, 6.814, 5.234], [1.752, 9.341, 5.7], [1.902, 7.315, 9.836], [5.653, 4.68, 8.882], [9.348, 0.839, 7.043], [1.266, 7.563, 7.427], [8.001, 8.088, 10.657], [9.539, 5.99, 7.032], [3.376, 6.123, 7.652], [4.456, 7.523, 11.448], [5.585, 5.456, 14.246], [9.103, 8.836, 6.173], [4.786, 9.07, 11.606], [9.723, 0.891, 12.573], [10.342, 3.314, 7.072], [1.516, 0.412, 13.696], [8.19, 4.173, 10.347], [9.23, 7.217, 5.988], [1.97, 2.117, 9.975], [8.644, 6.99, 11.71], [4.688, 5.321, 10.032], [9.211, 4.522, 9.146], [0.675, 1.568, 12.855], [4.172, 0.146, 9.029], [2.134, 9.527, 12.989], [4.241, 5.274, 15.153], [2.785, 5.618, 12.094], [1.153, 8.992, 11.818], [0.663, 8.092, 10.592], [7.96, 9.428, 8.268], [1.525, 1.71, 11.495], [8.278, 0.288, 10.521], [6.523, 4.466, 5.776], [3.907, 4.44, 5.639], [3.986, 0.092, 5.884], [8.57, 9.36, 9.791], [1.427, 7.761, 5.81], [8.323, 10.082, 6.841], [8.176, 5.445, 11.35], [5.314, 5.373, 12.636], [5.176, 6.732, 5.877], [1.083, 5.178, 8.463], [6.45, 5.825, 7.994], [5.37, 0.556, 8.024], [7.386, 1.472, 19.824], [8.696, 8.628, 16.46], [7.566, 4.153, 22.119], [2.355, 5.363, 20.259], [5.72, 9.65, 18.162], [1.985, 2.409, 16.299], [7.567, 7.934, 23.498], [0.571, 6.687, 21.917], [4.066, 4.159, 22.129], [5.817, 5.27, 22.403], [4.064, 7.937, 23.504], [9.339, 5.51, 20.26], [5.817, 0.026, 22.411], [0.566, 4.158, 22.129], [9.316, 1.388, 23.891], [4.424, 5.395, 18.115], [2.315, 1.393, 23.898], [4.066, 2.689, 23.522], [5.816, 1.39, 23.889], [9.414, 4.439, 18.318], [7.756, 6.837, 19.812], [5.043, 1.497, 14.562], [2.316, 9.085, 23.935], [2.316, 3.838, 23.942], [7.438, 0.405, 18.108], [9.649, 7.954, 19.376], [9.313, 3.833, 23.94], [0.569, 9.412, 22.119], [4.059, 1.44, 21.936], [4.83, 7.875, 18.529], [2.315, 6.643, 23.882], [2.355, 7.868, 19.668], [7.565, 1.435, 21.933], [0.177, 0.164, 17.961], [4.228, 0.476, 18.073], [5.926, 5.727, 20.254], [5.929, 3.187, 16.941], [4.623, 7.026, 16.582], [5.322, 9.057, 16.307], [4.054, 6.688, 21.918], [9.014, 9.47, 18.142], [0.568, 7.935, 23.503], [5.818, 9.081, 23.93], [2.316, 0.031, 22.416], [7.566, 9.408, 22.112], [5.506, 2.724, 19.769], [5.776, 0.17, 20.264], [4.065, 9.412, 22.119], [0.757, 6.785, 19.787], [0.566, 2.688, 23.523], [3.93, 1.358, 19.819], [9.318, 6.638, 23.87], [0.676, 1.237, 19.592], [9.316, 5.269, 22.402], [2.316, 5.275, 22.407], [3.91, 6.64, 19.815], [2.781, 7.067, 16.482], [5.819, 3.835, 23.941], [8.082, 1.309, 15.42], [2.287, 0.189, 20.329], [5.814, 6.641, 23.869], [0.568, 1.44, 21.936], [7.566, 2.686, 23.519], [7.605, 5.702, 18.113], [9.248, 0.531, 20.215], [9.315, 9.078, 23.928], [9.378, 4.184, 16.362], [6.571, 2.503, 15.189], [9.318, 0.025, 22.412], [3.488, 9.959, 12.191], [7.565, 6.682, 21.915], [6.098, 4.217, 18.569], [6.08, 6.873, 14.933], [2.368, 4.07, 17.659], [0.03, 2.823, 18.487], [3.31, 0.335, 15.784], [10.253, 2.041, 15.973], [0.55, 5.643, 18.151], [4.921, 1.542, 12.183], [7.268, 8.578, 19.085], [2.443, 8.562, 14.181], [8.383, 6.297, 15.494], [7.908, 3.259, 19.125], [6.791, 4.388, 14.473], [0.793, 4.526, 11.422], [2.42, 2.532, 19.359], [2.161, 6.268, 14.365], [7.206, 9.476, 14.502], [8.534, 7.329, 13.247]]}, "structure_after_r2SCAN": {"cell_angstrom": [10.5, 10.5, 29.0], "elements": "O O Si Si Si Si O Si O O O Si O O O O O O O O Si Si Si Si O O O O O O O Si O O O O O O Si O Si O O O Si Si Si Si O O Si Si Si O O O Si O O O O O O Si Si Si O O O O O O Hf O O O Hf O Hf O O Hf Hf O Hf O O O O Hf O Hf Hf O O O O O O O O O O O O O O O O Hf O O Hf Hf O Hf O O O O Hf Hf Hf O Hf Hf Hf Hf O O O O O O Hf O O O O Hf Hf O O Hf O La O Sr La O Sr O O Sr O O Sr O Sr Sr O", "tags": "01000011111001110101001001000010001001101101101111101111101100010011000011211122222122212221112211222121211111121222211212121221121122211211212111111111111111111", "positions_angstrom": [[1.488, 1.186, 6.858], [0.592, 1.706, 9.104], [5.208, 3.607, 6.202], [2.001, 6.512, 8.423], [0.108, 1.765, 7.552], [2.524, 10.424, 6.632], [0.68, 2.751, 13.408], [8.444, 1.386, 11.636], [2.157, 3.571, 10.238], [3.474, 1.45, 9.668], [8.867, 2.864, 11.03], [10.142, 4.735, 7.852], [2.964, 9.984, 8.151], [10.213, 9.1, 9.678], [4.782, 9.7, 10.171], [7.261, 1.636, 12.67], [0.076, 7.246, 5.058], [10.26, 6.781, 10.903], [6.92, 10.474, 6.07], [6.041, 9.501, 12.492], [5.449, 0.636, 6.404], [6.545, 5.991, 6.344], [4.313, 5.799, 11.567], [3.738, 6.014, 6.067], [5.057, 3.62, 7.818], [6.729, 3.792, 9.739], [7.717, 6.801, 5.588], [5.443, 2.107, 5.725], [2.614, 6.814, 5.234], [1.752, 9.341, 5.7], [1.985, 7.363, 9.804], [5.653, 4.68, 8.882], [9.348, 0.839, 7.043], [1.266, 7.563, 7.427], [8.026, 8.104, 10.649], [9.539, 5.99, 7.032], [3.376, 6.123, 7.652], [4.671, 7.384, 11.475], [5.918, 5.067, 14.124], [9.103, 8.836, 6.173], [4.832, 8.958, 11.651], [9.753, 0.751, 12.345], [10.342, 3.314, 7.072], [1.4, 0.21, 13.67], [8.182, 4.142, 10.305], [9.23, 7.217, 5.988], [1.963, 2.046, 9.998], [8.733, 6.929, 11.564], [4.639, 5.244, 10.034], [9.186, 4.492, 9.108], [0.724, 1.343, 12.677], [4.172, 0.146, 9.029], [2.059, 9.316, 13.06], [4.656, 4.945, 15.182], [2.877, 5.631, 12.272], [1.123, 8.802, 11.855], [0.682, 8.076, 10.506], [7.96, 9.428, 8.268], [1.67, 1.24, 11.385], [8.16, 0.304, 10.438], [6.523, 4.466, 5.776], [3.907, 4.44, 5.639], [3.986, 0.092, 5.884], [8.577, 9.377, 9.773], [1.427, 7.761, 5.81], [8.323, 10.082, 6.841], [8.138, 5.428, 11.287], [5.403, 5.085, 12.577], [5.176, 6.732, 5.877], [1.083, 5.178, 8.463], [6.45, 5.825, 7.994], [5.37, 0.556, 8.024], [8.423, 1.042, 19.609], [9.642, 8.074, 16.283], [8.586, 3.686, 21.908], [3.358, 4.883, 20.09], [6.785, 9.224, 18.024], [2.689, 1.815, 15.951], [8.587, 7.467, 23.287], [1.591, 6.22, 21.706], [5.086, 3.692, 21.918], [6.837, 4.802, 22.191], [5.084, 7.47, 23.293], [10.363, 5.01, 20.018], [6.837, -0.442, 22.2], [1.586, 3.691, 21.917], [10.336, 0.921, 23.68], [5.316, 5.024, 17.917], [3.335, 0.926, 23.687], [5.086, 2.222, 23.311], [6.836, 0.923, 23.677], [10.419, 4.007, 18.051], [8.78, 6.366, 19.606], [5.49, 1.043, 14.696], [3.336, 8.618, 23.724], [3.336, 3.37, 23.73], [8.519, -0.042, 17.907], [10.679, 7.405, 19.115], [10.333, 3.366, 23.729], [1.589, 8.945, 21.907], [5.079, 0.973, 21.724], [5.868, 7.477, 18.435], [3.335, 6.176, 23.671], [3.336, 7.356, 19.369], [8.585, 0.968, 21.722], [1.207, -0.354, 17.739], [5.223, -0.029, 17.9], [6.933, 5.242, 20.045], [6.677, 2.853, 16.716], [5.488, 6.742, 16.482], [6.444, 8.606, 16.188], [5.074, 6.221, 21.707], [10.035, 8.936, 17.925], [1.588, 7.468, 23.292], [6.838, 8.614, 23.719], [3.336, -0.436, 22.205], [8.586, 8.941, 21.901], [6.509, 2.273, 19.549], [6.816, -0.264, 20.052], [5.084, 8.945, 21.908], [1.789, 6.225, 19.545], [1.586, 2.221, 23.312], [4.942, 0.905, 19.608], [10.337, 6.171, 23.659], [1.677, 0.76, 19.352], [10.336, 4.802, 22.191], [3.336, 4.808, 22.196], [4.907, 6.166, 19.626], [3.808, 7.452, 16.258], [6.839, 3.368, 23.73], [8.693, 0.915, 15.127], [3.292, -0.26, 20.118], [6.834, 6.174, 23.658], [1.588, 0.973, 21.725], [8.586, 2.219, 23.308], [8.574, 5.277, 17.893], [10.275, 0.081, 20.012], [10.335, 8.611, 23.717], [10.244, 3.815, 16.116], [7.115, 2.04, 14.916], [10.338, -0.442, 22.2], [3.509, 9.686, 12.393], [8.584, 6.215, 21.704], [7.061, 3.79, 18.351], [6.592, 6.442, 14.72], [3.408, 3.41, 17.216], [0.961, 2.339, 18.244], [3.874, -0.532, 15.891], [10.91, 1.527, 15.813], [1.658, 5.123, 17.839], [4.91, 1.323, 12.427], [8.325, 8.144, 18.961], [2.23, 8.368, 14.287], [8.925, 5.849, 15.281], [8.872, 2.812, 18.807], [7.097, 3.977, 14.228], [0.806, 4.585, 11.671], [3.427, 2.028, 19.036], [2.52, 6.158, 14.733], [7.787, 9.17, 14.212], [8.879, 7.199, 13.118]]}, "run_times": ["melt and quench of 2 cells with the learned potential PET-MAD, 64 runs (161 atoms): 2,054 to 5,359 s each on 4 vCPUs (AMD EPYC, Intel Xeon).", "r²SCAN relaxation, 128 runs (161 atoms): 134 to 1,491 s each on 16 vCPUs (AMD EPYC, Intel Xeon).", "HSE06 single point, 4 runs (161 atoms): 350 to 534 s each on 16 vCPUs (AMD EPYC)."]}